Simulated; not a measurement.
{"formula": "FeNiIr6", "space_group": "P4/mmm", "property": "Bader charges", "method": {"name": "r²SCAN, with Bader's analysis of the density", "program": "our DFT code", "known_error": "In our tests on over 100 crystals, our DFT code's and VASP's mean charges of an element differed by 0.01 e in the median, and by about 0.3 e at most, in perchlorates, where our DFT code's match a calculation with all the electrons."}, "notes": ["Sites are numbered by element in the order of the structure's list, and are given only where an element's atoms differ by 0.05 e or more.", "A Bader charge is not an oxidation state: in a salt it's usually smaller, and in an alloy it also counts how the atoms share the space.", "Our own script averages the atoms' charges, and gives any maximum of the density on a bond between two like atoms of a non-metal or metalloid to those atoms.", "Electrons between the atoms, as in an electride, count as an atom's unless the density has a maximum there.", "The values leave out spin–orbit coupling.", "The remaining notes are on the crystal's structure and ground state.", "r²SCAN puts the magnetic metals Cr, Fe and Co too low in energy beside many of their compounds, so one that has been made can seem unstable, most of all where that element is among its competing phases.", "r²SCAN can give a metal moments that are too large, or that the real one lacks, and can choose the wrong order."], "caution": "The crystal's structure or ground state is in some doubt; see the notes after the results.", "values": {"mean_charges_e": {"Fe": 0.91, "Ni": 0.44, "Ir": -0.22}, "charges_of_unlike_sites_e": {"Ir1": -0.28, "Ir2": -0.17, "Ir3": -0.22}, "mean_basin_volumes_Å3": {"Fe": 8.9, "Ni": 9.4, "Ir": 15.1}}, "structure": {"cell": {"a": 3.792, "c": 7.587}, "sites": [["Fe", "1a", 0, 0, 0], ["Ni", "1b", 0, 0, 0.5], ["Ir", "1c", 0.5, 0.5, 0], ["Ir", "1d", 0.5, 0.5, 0.5], ["Ir", "4i", 0, 0.5, 0.2509]], "relaxed_in": "r²SCAN", "starting_structure": "a calculated one from the Alexandria database"}, "ground_state": {"method": "r²SCAN", "program": "our DFT code", "energy_above_hull_meV_per_atom": 77, "magnetic_order": "ferrimagnetic"}, "notes_on_the_results": {"notes": ["The remaining notes are on the crystal's structure and ground state.", "In its magnetic order, a distortion shifts atoms by up to 0.02 Å, which is averaged out in the structure that is given."]}, "run_times": {"this_property": ["Our DFT code, r²SCAN single point with Bader charges (16 atoms, 400 k-points, spin-polarised): 42 s on 16 vCPUs (AMD EPYC)."]}}